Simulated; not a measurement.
{"formula": "Hf2TiFe", "space_group": "Imm2", "property": "plasma frequency and Fermi velocity", "method": {"name": "r²SCAN", "program": "The DFT code and BoltzTraP2 26.3.1", "known_error": "In our tests on 28 metals, its plasma frequencies missed the measured ones by 13% in the median and were mostly too high, most of all in the magnets Fe and FeSn, at 1.7 and 2.6 times the measured."}, "notes": ["BoltzTraP2 interpolated the bands from 900 irreducible k-points. The sums over the Fermi surface are at 300 K, without spin–orbit coupling. The plasma frequency is Drude's, unscreened. All electrons are taken to have one mean free path λ, which isn't calculated. Correlations that make electrons heavier are left out.", "These are the figures of the magnetic order that is given, and can change much with that order.", "The remaining notes are on the crystal's structure and ground state.", "r²SCAN puts the magnetic metals Cr, Fe and Co too low in energy beside many of their compounds, so one that has been made can seem unstable, most of all where that element is among its competing phases.", "r²SCAN can give a metal moments that are too large, or that the real one lacks, and can choose the wrong order."], "values": {"plasma_frequency_eV": 2.75, "rms_fermi_velocity_1e5_m_per_s": 2.67, "resistivity_times_mean_free_path_1e-16_ohm_m2": 19.4, "lowest_plasma_frequency_eV": 2.08, "highest_plasma_frequency_eV": 3.7, "resistivity_times_mean_free_path_along_best_axis_1e-16_ohm_m2": 11.3, "resistivity_times_mean_free_path_along_worst_axis_1e-16_ohm_m2": 37.5}, "structure": {"cell": {"a": 3.201, "b": 4.653, "c": 9.509}, "sites": [["Hf", "2a", 0, 0, 0], ["Hf", "2b", 0, 0.5, 0.2162], ["Ti", "2a", 0, 0, 0.4254], ["Fe", "2b", 0, 0.5, 0.7253]], "relaxed_in": "r²SCAN", "starting_structure": "a calculated one from the Alexandria database"}, "ground_state": {"method": "r²SCAN", "program": "dft", "energy_above_hull_meV_per_atom": 78, "magnetic_order": "antiferromagnetic"}, "notes_on_the_results": {"notes": ["The plasma frequency is 3.70 eV along a, 2.17 along b and 2.08 along c, with a root mean square of 2.75. On their own k-mesh, these sums have 0.72 states per eV and atom at the Fermi level.", "The resistivity times λ is 11.3 × 10⁻¹⁶ Ω m² along a, 25.6 along b and 37.5 along c, with a harmonic mean of 19.4."]}, "run_times": {"this_property": ["r²SCAN single point with band energies, 9 runs (16 atoms, 768 k-points, spin-polarised): from 83 s (bands at 66 k-points) to 12 min (bands at 320 k-points) on 16 vCPUs, summing to 48 min.", "BoltzTraP2, band interpolation and Boltzmann transport, 4 runs (16 atoms, 32 bands): from 5 s (66 irreducible k-points) to 17 s (900 irreducible k-points) on 4 vCPUs (Intel Xeon), summing to 35 s.", "Together these used 13 vCPU-hours."]}}